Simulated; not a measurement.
{"formula": "LaFeRuGe2", "space_group": "I-4m2", "property": "magnetic ordering temperature, exchange couplings and magnons", "method": {"name": "r²SCAN linear response, with a classical Monte Carlo", "program": "The DFT code and UppASD 6.0.2"}, "notes": ["The spins are turned slightly, with all the electrons free to relax, and the energy is mapped on E = −Σ J e·e over pairs of unit vectors, so a positive J favours parallel spins.", "The model leaves out anisotropy, which can hold a collinear order against a small gain.", "The Curie–Weiss temperature is much rougher than an ordering temperature, and can have the wrong sign where couplings compete.", "A coupling's neighbours are the number of such pairs that an atom of its first site has, on average.", "The remaining notes are on the crystal's structure and ground state.", "r²SCAN puts the magnetic metals Cr, Fe and Co too low in energy beside many of their compounds, so one that has been made can seem unstable, most of all where that element is among its competing phases.", "r²SCAN can give a metal moments that are too large, or that the real one lacks, and can choose the wrong order."], "caution": "Some of these results are doubtful; see the notes after them.", "structure": {"cell": {"a": 4.105, "c": 10.953}, "sites": [["La", "2a", 0, 0, 0], ["Fe", "2c", 0, 0.5, 0.25], ["Ru", "2d", 0, 0.5, 0.75], ["Ge", "4e", 0, 0, 0.3741]], "relaxed_in": "r²SCAN", "starting_structure": "a calculated one from the Alexandria database"}, "values": {"neel_temperature_K": null, "mean_field_temperature_K": null, "curie_weiss_temperature_K": -611, "model_keeps_the_order": false, "magnon_bandwidth_meV": null, "mean_spins_with_what_they_induce_μB": {"Fe": 2.81}, "chief_couplings": [{"pair": "Fe–Fe", "distance_Å": 4.1, "neighbours": 2, "spins": "opposed", "J_meV": -17.5}, {"pair": "Fe–Fe", "distance_Å": 4.1, "neighbours": 2, "spins": "parallel", "J_meV": -6.7}, {"pair": "Fe–Fe", "distance_Å": 5.8, "neighbours": 4, "spins": "opposed", "J_meV": -14.0}, {"pair": "Fe–Fe", "distance_Å": 6.2, "neighbours": 8, "spins": "half opposed", "J_meV": -6.1}, {"pair": "Fe–Fe", "distance_Å": 8.21, "neighbours": 2, "spins": "parallel", "J_meV": 1.9}, {"pair": "Fe–Fe", "distance_Å": 8.21, "neighbours": 2, "spins": "parallel", "J_meV": -1.1}, {"pair": "Fe–Fe", "distance_Å": 8.49, "neighbours": 4, "spins": "parallel", "J_meV": -1.9}, {"pair": "Fe–Fe", "distance_Å": 8.49, "neighbours": 12, "spins": "67% opposed", "J_meV": -0.1}, {"pair": "Fe–Fe", "distance_Å": 9.18, "neighbours": 4, "spins": "parallel", "J_meV": -1.3}, {"pair": "Fe–Fe", "distance_Å": 9.18, "neighbours": 4, "spins": "opposed", "J_meV": 1.0}, {"pair": "Fe–Fe", "distance_Å": 12.31, "neighbours": 2, "spins": "parallel", "J_meV": -1.7}, {"pair": "Fe–Fe", "distance_Å": 12.31, "neighbours": 2, "spins": "opposed", "J_meV": 0.3}]}, "ground_state": {"method": "r²SCAN", "program": "dft", "energy_above_hull_meV_per_atom": 51, "magnetic_order": "antiferromagnetic"}, "notes_on_the_results": {"notes": ["In this calculation it is a metal.", "All of one atom's couplings add up to: Fe +59.6 meV. In such a sum each counts as positive where it favours this order. The model fades them out between 12 and 24 Å, and each sum is of the faded ones, though the chief couplings are given whole. Pairs that the crystal's symmetry relates have different couplings in this order, which no Heisenberg model on a rigid lattice would give. One cause may be that the order strains the cell, so that the pairs' lengths differ from those listed by up to 0.03 Å. The couplings are therefore averaged, and then add up to: Fe +68.8 meV. In the model, parallel spins lie 113 meV per spin above this order, with the structure held.", "Cooled in UppASD, the model ends in a spiral or canted state, 0.88 meV per spin below this order. That gain is 2.5% of the cooled state's energy. In that state the Fe–Fe pairs at 6.20 Å that are opposed in this order have a mean cosine of 0.00, and the Fe–Fe pairs at 6.20 Å that are parallel in this order have a mean cosine of 0.00. That is for the averaged couplings. With those that were calculated, a small turn lowers this order's energy markedly, so a canted state or another order may lie lower.", "In a classical Monte Carlo (UppASD) the cooled state orders at 161 K, against 273 K in mean field. Since that state isn't the collinear order that was calculated, neither of its temperatures is given as a value. Couplings from small turns may not hold so far from the calculated order, so they suggest only that turning some spins would lower it.", "The response is on a k-mesh of 576 points, with a smearing of 0.1 eV.", "A metal's distant couplings converge slowly. In our test on 142 metals of up to 16 atoms, by the force theorem, a k-mesh 1.5 times as fine, with the couplings faded out by 36 Å, changed the mean-field temperature by a median 1%. It changed those stiffnesses and magnon speeds that we would give as values by a median 3%, and one in ten by over 14%, and it reversed the order's stability against small turns in 9 of the metals.", "The remaining notes are on the crystal's structure and ground state.", "In its magnetic order, a distortion strains the crystal by up to 0.4%, which is averaged out in the structure that is given."]}, "run_times": {"this_property": ["r²SCAN single point (10 atoms, 100 k-points, spin-polarised, light settings): 14 s on 4 vCPUs (AMD EPYC).", "r²SCAN single point with exchange couplings (10 atoms, 576 k-points, spin-polarised): 10 min on 16 vCPUs (Intel Xeon).", "UppASD, classical Heisenberg Monte Carlo temperature scan with the model's ground state (2 spins and 632 couplings per cell, supercells of some thousands of spins): 4.7 min on 2 vCPUs (AMD EPYC).", "Together these used 2.9 vCPU-hours."]}}